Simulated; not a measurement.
{"formula": "Na6MgO4", "space_group": "P6_3mc", "property": "band gap", "method": {"name": "HSE06, without phonons or spin–orbit coupling, but for the values that name the coupling", "program": "dft", "known_error": "In our tests on 150 semiconductors to which it gave 1 to 4 eV, HSE06 missed the measured gap by 0.3 eV on average, and was up to about 1 eV too narrow in ionic ones."}, "caution": "The crystal's structure or ground state is in some doubt; see the notes after the results.", "structure": {"cell": {"a": 7.544, "c": 5.827}, "sites": [["Na", "6c", 0.1407, 0.8593, 0], ["Na", "6c", 0.4629, 0.5371, 0.3242], ["Mg", "2b", "1/3", "2/3", 0.7205], ["O", "2b", "1/3", "2/3", 0.0548], ["O", "6c", 0.1905, 0.8095, 0.6093]], "relaxed_in": "r²SCAN", "starting_structure": "a calculated one from the Materials Project"}, "values": {"band_gap_eV": 3.75, "gap_type": "direct", "valence_top_at": "Γ", "conduction_bottom_at": "Γ", "least_direct_gap_eV": 3.75, "band_gap_with_spin_orbit_eV": 3.74}, "ground_state": {"method": "r²SCAN", "program": "dft", "energy_above_hull_meV_per_atom": 13, "band_gap_eV": 2.87, "magnetic_order": "none"}, "notes_on_the_results": {"notes": ["The gap with spin–orbit coupling is HSE06's, less the 0.01 eV that the coupling takes from the gap in r²SCAN on this structure.", "The remaining notes are on the crystal's structure and ground state.", "Learned potentials relaxed some other structures of this formula and put them higher, and DFT didn't calculate them, so one may still be lower."]}, "run_times": {"this_property": ["HSE06 single point with band energies (22 atoms, 36 k-points, bands at 3 k-points): 24 s on 16 vCPUs (AMD EPYC 9R45).", "r²SCAN+SOC single point with band energies (22 atoms, 36 k-points, with a search for the band edges over many further k-points): 44 s on 16 vCPUs (Intel Xeon).", "Together these used 18 vCPU-minutes.", "Of these, the runs added for a study of the band edges with spin–orbit coupling (methods run: r²SCAN+SOC) used 12 vCPU-minutes.", "A calculation may also rest on runs that weren't added for it."]}}